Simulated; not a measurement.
{"formula": "Mg4Pt5Sb4", "space_group": "R3m", "property": "electric field gradients and quadrupole couplings", "method": {"name": "r²SCAN", "program": "dft", "known_error": "These runs use's own PAW data, which differ from the ground state's."}, "notes": ["The gradients are for atoms at rest. Vzz is the tensor's principal value of largest size. A coupling is the size of eQVzz/h, for the isotope's tabulated quadrupole moment Q (Stone, IAEA, INDC(NDS)-0833, 2021). A site's number counts its element's sites in the structure's order.", "Spin–orbit coupling is left out, which can move the gradients at and beside Pt and Sb. In our tests it moved some heavy elements' by next to nothing, and Bi's in Bi₂Se₃ by over half."], "caution": "Some of these results are doubtful; see the notes after them.", "structure": {"cell": {"a": 4.497, "c": 44.091}, "sites": [["Mg", "3a", 0, 0, 0], ["Mg", "3a", 0, 0, 0.2449], ["Mg", "3a", 0, 0, 0.4954], ["Mg", "3a", 0, 0, 0.747], ["Pt", "3a", 0, 0, 0.0604], ["Pt", "3a", 0, 0, 0.3133], ["Pt", "3a", 0, 0, 0.5588], ["Pt", "3a", 0, 0, 0.8083], ["Pt", "3a", 0, 0, 0.9327], ["Sb", "3a", 0, 0, 0.1222], ["Sb", "3a", 0, 0, 0.374], ["Sb", "3a", 0, 0, 0.6236], ["Sb", "3a", 0, 0, 0.8694]], "relaxed_in": "r²SCAN", "starting_structure": "a calculated one from the Open Quantum Materials Database"}, "values": {"sites": {"Mg1": {"Vzz_1e21_V_per_m2": -0.96, "asymmetry": 0.0, "isotope": "25Mg", "quadrupole_coupling_size_MHz": 4.61, "highest_NQR_line_MHz": 1.38}, "Mg2": {"Vzz_1e21_V_per_m2": 2.02, "asymmetry": 0.0, "isotope": "25Mg", "quadrupole_coupling_size_MHz": 9.73, "highest_NQR_line_MHz": 2.92}, "Mg3": {"Vzz_1e21_V_per_m2": 0.3, "asymmetry": 0.0, "isotope": "25Mg", "quadrupole_coupling_size_MHz": 1.44, "highest_NQR_line_MHz": 0.431}, "Mg4": {"Vzz_1e21_V_per_m2": 0.08, "asymmetry": 0.0, "isotope": "25Mg", "quadrupole_coupling_size_MHz": 0.372, "highest_NQR_line_MHz": 0.112}, "Pt1": {"Vzz_1e21_V_per_m2": 0.61, "asymmetry": 0.0, "Vzz_axis": "along c (along its bonds to Mg and Sb)"}, "Pt2": {"Vzz_1e21_V_per_m2": -5.66, "asymmetry": 0.0, "Vzz_axis": "along c (towards a neighbouring Sb)"}, "Pt3": {"Vzz_1e21_V_per_m2": 3.65, "asymmetry": 0.0, "Vzz_axis": "along c (along its bonds to Mg and Sb)"}, "Pt4": {"Vzz_1e21_V_per_m2": 10.3, "asymmetry": 0.0, "Vzz_axis": "along c (along its bonds to Mg and Sb)"}, "Pt5": {"Vzz_1e21_V_per_m2": 3.49, "asymmetry": 0.0, "Vzz_axis": "along c (along its bonds to Mg and Sb)"}, "Sb1": {"Vzz_1e21_V_per_m2": -0.82, "asymmetry": 0.0, "isotope": "121Sb", "quadrupole_coupling_size_MHz": 10.8, "highest_NQR_line_MHz": 3.23}, "Sb2": {"Vzz_1e21_V_per_m2": 7.4, "asymmetry": 0.0, "isotope": "121Sb", "quadrupole_coupling_size_MHz": 97.2, "highest_NQR_line_MHz": 29.2}, "Sb3": {"Vzz_1e21_V_per_m2": -1.4, "asymmetry": 0.0, "isotope": "121Sb", "quadrupole_coupling_size_MHz": 18.4, "highest_NQR_line_MHz": 5.52}, "Sb4": {"Vzz_1e21_V_per_m2": -3.08, "asymmetry": 0.0, "isotope": "121Sb", "quadrupole_coupling_size_MHz": 40.4, "highest_NQR_line_MHz": 12.1}}}, "ground_state": {"method": "r²SCAN", "program": "dft", "energy_above_hull_meV_per_atom": 73, "magnetic_order": "none"}, "notes_on_the_results": {"notes": ["At Pt1, a coarser mesh of k-points changes the gradient by 10%.", "By Löwdin's projections in the DFT code, Pt2's d orbitals hold 9.31 electrons, and dxy + dx²−y² − (dxz + dyz)/2 − dz² is +0.01, with z along the axis of Vzz; Pt3's d orbitals hold 9.28 electrons, and dxy + dx²−y² − (dxz + dyz)/2 − dz² is +0.06, with z along the axis of Vzz; Pt4's d orbitals hold 9.29 electrons, and dxy + dx²−y² − (dxz + dyz)/2 − dz² is 0.00, with z along the axis of Vzz. These counts move charge from anions to cations, so they compare only between sites with like neighbours, and to about 0.03 electron. A positive imbalance makes Vzz more positive, but uneven p orbitals, which aren't counted, often outweigh it.", "The gradient at Pt1, Pt2, Pt3, Pt4 and Pt5 is what is left of large parts that cancel.", "At Mg1, Mg2, Mg3, Mg4, Sb1, Sb2, Sb3 and Sb4, a coarser mesh of k-points may change the gradient by up to a quarter, or by 0.04 × 10²¹ V/m² where it is small.", "We haven't compared a gradient at Pt1, Pt2, Pt3, Pt4 and Pt5 with measurement, so the known error doesn't cover it."]}, "run_times": {"this_property": ["r²SCAN single point with electric field gradients (13 atoms, 784 k-points): 86 s on 4 vCPUs (Intel Xeon).", "r²SCAN single point with electric field gradients on a coarser k-mesh as a check (13 atoms, 432 k-points): 82 s on 4 vCPUs (Intel Xeon).", "r²SCAN single point (13 atoms, 432 k-points): 22 s on 16 vCPUs (Intel Xeon).", "Together these used 17 vCPU-minutes."]}}